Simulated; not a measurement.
{"formula": "Ba2AgBiO6", "space_group": "C2/m", "property": "band gap", "method": {"name": "HSE06, without phonons or spin–orbit coupling, but for the values that name the coupling", "program": "dft", "known_error": "In our one test on a compound with trivalent Cu, Ag or Au, the mixed-valent AgO, HSE06's gap was a few tenths of an eV narrower than the measured one, though it often overstates other metals' gaps between d levels."}, "notes": ["HSE06's band edges were sought on its k-mesh, at points where the ground state's bands lie at or near their edges, and where its own levels pointed to a narrower gap. So a place that symmetry doesn't fix is usually taken from those bands, and is only rough.", "The change that spin–orbit coupling makes to the gap is from HSE06 made self-consistent with it.", "Coordinates of k are in the reciprocal axes of the conventional cell."], "structure": {"cell": {"a": 11.107, "b": 5.771, "c": 5.784, "beta": 122.13}, "sites": [["Ag", "2a", 0, 0, 0], ["Ba", "4i", 0.2518, 0, 0.7346], ["Bi", "2d", 0, 0.5, 0.5], ["O", "4i", 0.2863, 0, 0.2326], ["O", "8j", 0.0452, 0.243, 0.2861]], "relaxed_in": "r²SCAN", "starting_structure": "a calculated one from the Alexandria database"}, "values": {"band_gap_eV": 1.59, "gap_type": "indirect", "valence_top_at": "Γ", "conduction_bottom_at": "near k = (0.02, 0.4, 0.49)", "least_direct_gap_eV": 1.97, "least_direct_gap_at": "near k = (1, 0.5, −0.5)", "band_gap_with_spin_orbit_eV": 1.6, "least_direct_gap_with_spin_orbit_eV": 1.98}, "ground_state": {"method": "r²SCAN", "program": "dft", "energy_above_hull_meV_per_atom": 34, "band_gap_eV": 0.85, "band_gap_with_spin_orbit_eV": 0.86, "magnetic_order": "none"}, "notes_on_the_results": {"notes": ["In hindsight, the test on AgO probably shows no error of HSE06's."]}, "run_times": {"this_property": ["HSE06 single point with band energies, 2 runs (10 atoms): 13 s (3×3×3 k-mesh, bands at 3 k-points) and 33 s (5×5×5 k-mesh, bands at 7 k-points) on 16 vCPUs (AMD EPYC).", "HSE06+SOC single point with band energies (10 atoms, 3×3×3 k-mesh, bands at 3 k-points): 66 s on 16 vCPUs (AMD EPYC).", "Together these used 30 vCPU-minutes."]}}